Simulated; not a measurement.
{"formula": "Fe(CO3)(O2)", "space_group": "P1", "property": "phonon spectrum", "method": {"name": "harmonic phonons by finite displacements in r²SCAN+U+rVV10", "program": "Our DFT code for the forces and phonopy 4.13 for the interpolation, with our own scripts for the force constants and sums", "known_error": "In our tests of r²SCAN, 11 of 136 crystals with a measured structure had an imaginary mode, and in 7 crystals whose lowest mode was at 20i to 73i cm⁻¹, VASP's lay within 9 cm⁻¹ of it."}, "notes": ["The force constants are from frozen waves at 8 distinct wavevectors, on a superlattice that is at least 7 Å across.", "The LO–TO splitting is from Born charges and ε∞ found by perturbation theory in our DFT code with PBEsol+U, on the crystal as relaxed in PBEsol+U, with a U of 3.5 eV on Fe, so the longitudinal modes and the highest frequency are less sure than the rest.", "The optical frequencies at Γ are without the shift of the longitudinal modes.", "The zone's boundary is listed only where a wave doubles the cell.", "The dispersion's lines are in the reciprocal axes of the conventional cell, and run from Γ up to the wave that doubles the primitive cell. A point with * is interpolated, which is least sure for the lowest branches, and can make a real mode imaginary. At ζ = 0 the longitudinal modes have their shift for that direction. On a superlattice under 10 Å across, a low mode with * can be off by half or more, as one was in our test of HfVGe. Here the interpolation may well make the lowest modes too soft.", "A negative frequency is an imaginary one.", "Wavevectors q are in the reciprocal axes of the conventional cell.", "The remaining notes are on the crystal's structure and ground state.", "In our tests on oxides, the gap in r²SCAN with a U missed measured ones by 0.5 eV on average, and was about as often too wide as too narrow.", "r²SCAN+U+rVV10 can choose the wrong magnetic order, or give one to a crystal that really has none."], "caution": "Some of these results are doubtful; see the notes after them.", "values": {"has_imaginary_modes": true, "most_imaginary_frequency_cm-1": -38, "most_imaginary_at": "q = (1/2, 0, 1/2)", "highest_frequency_cm-1": 1572, "optical_frequencies_at_gamma_cm-1": [134, 170, 193, 204, 236, 256, 270, 348, 357, 429, 453, 710, 718, 824, 1092, 1207, 1364, 1481], "highest_longitudinal_frequency_at_gamma_cm-1": 1551, "frequencies_at_zone_boundary_cm-1": {"q = (1/2, 0, 1/2)": [-38, 48, 122, 155, 170, 180, 208, 243, 279, 290, 336, 370, 422, 480, 705, 733, 828, 1088, 1208, 1348, 1565], "q = (0, 1/2, 0)": [31, 95, 133, 154, 186, 198, 213, 262, 280, 298, 314, 361, 446, 453, 687, 726, 825, 1099, 1207, 1478, 1495], "q = (0, 1/2, 1/2)": [55, 110, 157, 172, 179, 205, 231, 236, 276, 306, 317, 354, 428, 482, 685, 726, 827, 1096, 1214, 1416, 1500], "q = (0, 0, 1/2)": [64, 83, 105, 153, 174, 184, 199, 241, 252, 284, 346, 362, 421, 484, 710, 719, 826, 1091, 1222, 1361, 1502], "q = (1/2, 1/2, 1/2)": [76, 117, 137, 156, 171, 186, 196, 231, 256, 270, 348, 384, 397, 476, 680, 742, 828, 1089, 1208, 1375, 1569], "q = (1/2, 0, 0)": [79, 131, 137, 143, 178, 186, 211, 234, 273, 299, 330, 386, 410, 457, 706, 732, 828, 1089, 1202, 1347, 1571], "q = (1/2, 1/2, 0)": [80, 101, 154, 162, 183, 191, 208, 228, 259, 297, 337, 363, 396, 456, 681, 744, 829, 1091, 1201, 1379, 1566]}, "dispersion_cm-1": {"(ζ, 0, 0)": {"ζ = 0": [0, 0, 0, 134, 183, 203, 208, 240, 258, 271, 357, 413, 439, 453, 710, 718, 827, 1092, 1207, 1364, 1545], "ζ = 1/24*": [-17, 11, 29, 135, 183, 202, 208, 240, 258, 271, 356, 413, 439, 454, 710, 718, 827, 1092, 1207, 1364, 1546], "ζ = 1/8*": [18, 32, 69, 138, 183, 200, 209, 239, 259, 272, 354, 410, 435, 454, 709, 720, 827, 1092, 1206, 1361, 1549], "ζ = 1/4*": [50, 67, 119, 146, 178, 197, 209, 237, 264, 277, 347, 402, 425, 455, 707, 725, 828, 1090, 1204, 1355, 1559], "ζ = 3/8*": [69, 105, 139, 155, 170, 191, 210, 234, 271, 289, 337, 391, 415, 457, 706, 730, 828, 1089, 1202, 1349, 1568], "ζ = 1/2": [79, 131, 137, 143, 178, 186, 211, 234, 273, 299, 330, 386, 410, 457, 706, 732, 828, 1089, 1202, 1347, 1571]}, "(0, ζ, 0)": {"ζ = 0": [0, 0, 0, 134, 170, 193, 204, 237, 269, 305, 349, 358, 448, 470, 712, 718, 824, 1096, 1209, 1468, 1485], "ζ = 1/24*": [-9, 17, 25, 134, 170, 193, 204, 237, 269, 305, 348, 358, 448, 470, 712, 718, 824, 1097, 1209, 1468, 1485], "ζ = 1/8*": [3, 43, 72, 132, 172, 193, 204, 236, 271, 306, 342, 359, 448, 468, 708, 719, 824, 1097, 1209, 1470, 1486], "ζ = 1/4*": [19, 79, 118, 132, 182, 193, 206, 238, 275, 306, 328, 360, 447, 464, 700, 722, 824, 1098, 1208, 1474, 1490], "ζ = 3/8*": [28, 96, 126, 148, 188, 197, 211, 251, 278, 302, 317, 361, 446, 457, 691, 725, 825, 1098, 1207, 1477, 1494], "ζ = 1/2": [31, 95, 133, 154, 186, 198, 213, 262, 280, 298, 314, 361, 446, 453, 687, 726, 825, 1099, 1207, 1478, 1495]}, "(0, 0, ζ)": {"ζ = 0": [0, 0, 0, 136, 170, 194, 216, 238, 257, 280, 348, 397, 430, 454, 710, 718, 825, 1092, 1233, 1364, 1485], "ζ = 1/8*": [-26, 26, 57, 138, 169, 193, 212, 238, 257, 280, 348, 392, 428, 460, 710, 719, 825, 1092, 1231, 1363, 1487], "ζ = 1/4*": [16, 51, 93, 144, 168, 190, 204, 238, 256, 281, 347, 381, 425, 471, 710, 719, 826, 1091, 1228, 1362, 1493], "ζ = 3/8*": [50, 72, 107, 151, 171, 187, 199, 239, 254, 283, 346, 368, 422, 480, 710, 719, 826, 1091, 1224, 1361, 1499], "ζ = 1/2": [64, 83, 105, 153, 174, 184, 199, 241, 252, 284, 346, 362, 421, 484, 710, 719, 826, 1091, 1222, 1361, 1502]}}, "density_of_states": {"bin_width_cm-1": 100, "percent_of_modes": [7, 21, 18, 10, 9, 0, 3, 6, 5, 0, 5, 0, 5, 4, 2, 4], "percent_imaginary": 0.3}, "mean_frequency_cm-1": null, "zero_point_energy_meV_per_atom": null, "vibrational_entropy_J_per_K_mol_atoms": null, "isochoric_heat_capacity_J_per_K_mol_atoms": null}, "structure": {"cell": {"a": 3.808, "b": 4.425, "c": 4.564, "alpha": 82.5, "beta": 78.27, "gamma": 88.47}, "sites": [["Fe", "1a", 0, 0, 0], ["C", "1a", 0.4916, 0.4894, 0.0027], ["O", "1a", 0.0568, -0.0061, 0.5478], ["O", "1a", 0.2974, 0.3828, 0.8462], ["O", "1a", 0.4948, 0.7866, 1.0041], ["O", "1a", 0.681, 0.3273, 0.1605], ["O", "1a", 0.8998, 0.7897, 0.4408]], "relaxed_in": "r²SCAN+U+rVV10 (U = 2.5 eV on Fe)", "starting_structure": "a calculated one from the Alexandria database"}, "ground_state": {"method": "r²SCAN+U+rVV10", "program": "our DFT code", "energy_above_hull_meV_per_atom": 165, "magnetic_order": "antiferromagnetic"}, "notes_on_the_results": {"notes": ["There are imaginary modes at 1 of the 8 wavevectors that were calculated. The lowest calculated mode is 38i cm⁻¹ at q = (1/2, 0, 1/2). It has 87% of its kinetic energy on O. O moves furthest. So the crystal would distort at 0 K, unless zero-point motion prevents it. Heat can make such a structure stable, which harmonic phonons can't show. The interpolation between the waves goes down to 57i cm⁻¹, which may be its own error.", "The sums over the modes don't count as values, since they need every mode to be real. With every imaginary mode, which is 0.3% of all, taken as a real one of the same size, the sums over the zone give a mean frequency of 518 cm⁻¹, a zero-point energy of 96.3 meV per atom, and at 298 K an entropy of 18.2 and a heat capacity of 16.3 J/(K·mol of atoms). The lowest gap in the spectrum runs from 484 to 677 cm⁻¹.", "The forces are those of its calculated antiferromagnetic order at 0 K.", "The remaining notes are on the crystal's structure and ground state.", "The crystal's relaxation moved far from the starting structure.", "The crystal's strongest bonds, judged by their lengths, formed layers before its relaxation, and now form a three-dimensional network."]}, "run_times": {"this_property": ["Our DFT code, r²SCAN+U+rVV10 single point, 190 runs (spin-polarised): from 14 s (14 atoms, 192 k-points) to 52 s (28 atoms, 96 k-points) on 16 vCPUs, summing to 99 min.", "Our DFT code, PBEsol+U single point (14 atoms, 60 k-points, spin-polarised): 17 s on 4 vCPUs (AMD EPYC).", "Our DFT code, PBEsol+U single point, 2 runs (14 atoms, spin-polarised): 14 s (270 k-points) and 19 s (360 k-points) on 16 vCPUs (AMD EPYC).", "Our DFT code, PBEsol+U relaxation (14 atoms, 140 k-points, spin-polarised, 8 steps): 23 s on 16 vCPUs (AMD EPYC).", "Our DFT code, PBEsol+U single point with band energies, 2 runs (14 atoms, 270 k-points, spin-polarised): 18 s (bands at 46 k-points) and 31 s (bands at 395 k-points) on 16 vCPUs (AMD EPYC).", "Our DFT code, PBEsol+U DFPT permittivity and Born charges with their ground state (14 atoms, 144 k-points, further k-points of its own for the field's response, spin-polarised): 43 s on 16 vCPUs (AMD EPYC).", "phonopy, phonon spectrum and thermal properties from given force constants (7 atoms): 4 s on 4 vCPUs (AMD EPYC).", "phonopy, phonon density of states from given force constants (7 atoms): 3 s on 4 vCPUs (AMD EPYC).", "phonopy, phonon dispersion from given force constants (7 atoms): 2 s on 4 vCPUs (AMD EPYC).", "Together these used 27 vCPU-hours."]}}